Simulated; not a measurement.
{"formula": "Ba6Sb2AsBr3", "space_group": "C2/m", "property": "electric field gradients and quadrupole couplings", "method": {"name": "r²SCAN+rVV10", "program": "dft", "known_error": "In our tests on 74 crystals, 83 quadrupole couplings of various elements lay typically 10% from the measured ones, and within 25% four times in five, though small ones can be far off."}, "notes": ["The gradients are for atoms at rest. Vzz is the tensor's principal value of largest size. A coupling is the size of eQVzz/h, for the isotope's tabulated quadrupole moment Q (Stone, IAEA, INDC(NDS)-0833, 2021). A site's number counts its element's sites in the structure's order.", "Spin–orbit coupling is left out, which can move the gradients at and beside Sb. In our tests it moved some heavy elements' by next to nothing, and Bi's in Bi₂Se₃ by over half.", "The remaining notes are on the crystal's structure and ground state.", "Without spin–orbit coupling, a narrow gap in r²SCAN+rVV10 of a compound of Sb, Te, Hg or Tl can be too wide as well as too narrow."], "values": {"sites": {"Ba1": {"Vzz_1e21_V_per_m2": 5.36, "asymmetry": 0.1, "isotope": "137Ba", "quadrupole_coupling_size_MHz": 30.6, "highest_NQR_line_MHz": 15.3}, "Ba2": {"Vzz_1e21_V_per_m2": 4.84, "asymmetry": 0.13, "isotope": "137Ba", "quadrupole_coupling_size_MHz": 27.6, "highest_NQR_line_MHz": 13.8}, "Sb": {"Vzz_1e21_V_per_m2": 5.47, "asymmetry": 0.02, "isotope": "121Sb", "quadrupole_coupling_size_MHz": 71.9, "highest_NQR_line_MHz": 21.6}, "As": {"Vzz_1e21_V_per_m2": 3.32, "asymmetry": 0.05, "isotope": "75As", "quadrupole_coupling_size_MHz": 25.0, "highest_NQR_line_MHz": 12.5}, "Br1": {"Vzz_1e21_V_per_m2": -4.15, "asymmetry": 0.51, "Vzz_axis": "at 56° to its shortest bond (to Ba)", "isotope": "79Br", "quadrupole_coupling_size_MHz": 30.9, "highest_NQR_line_MHz": 16.1}, "Br2": {"Vzz_1e21_V_per_m2": -4.12, "asymmetry": 0.25, "Vzz_axis": "at 57° to its shortest bond (to Ba)", "isotope": "79Br", "quadrupole_coupling_size_MHz": 30.8, "highest_NQR_line_MHz": 15.6}}}, "structure": {"cell": {"a": 8.526, "b": 14.767, "c": 8.222, "beta": 110.25}, "sites": [["Ba", "4i", 0.245, 0, 0.7716], ["Ba", "8j", 0.2377, 0.1607, 0.2308], ["Sb", "4g", 0, 0.3331, 0], ["As", "2a", 0, 0, 0], ["Br", "2d", 0, 0.5, 0.5], ["Br", "4h", 0, 0.1668, 0.5]], "relaxed_in": "r²SCAN+rVV10", "starting_structure": "a calculated one from the Alexandria database"}, "ground_state": {"method": "r²SCAN+rVV10", "program": "dft", "energy_above_hull_meV_per_atom": 23, "magnetic_order": "none"}, "notes_on_the_results": {"notes": ["By Löwdin's projections, Br1's p orbital along the axis of Vzz holds 1.82 electrons, and the two across it 1.81 each on average; Br2's p orbital along the axis of Vzz holds 1.82 electrons, and the two across it 1.81 each on average. These counts move charge from anions to cations, so they compare only between sites with like neighbours, and to about 0.03 electron. In our tests an imbalance of under 0.2 electron followed the gradient poorly."]}, "run_times": {"this_property": ["r²SCAN+rVV10 single point with electric field gradients (12 atoms, 100 k-points): 6 s on 16 vCPUs (AMD EPYC).", "r²SCAN+rVV10 single point (12 atoms, 100 k-points): 22 s on 16 vCPUs (Intel Xeon).", "Together these used 7.5 vCPU-minutes."]}}